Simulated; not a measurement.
{"formula": "BaPd2Si2", "space_group": "C2/c", "property": "optical response and colour of a metal", "method": {"name": "r²SCAN", "program": "dft", "known_error": "In our tests on 21 metals, its reflectance near 633 nm missed the measured one by 4 percentage points in the median, but by 19 to 28 in copper, TiN and AuAl₂, and in an earlier test by 38 in VN."}, "notes": ["The spectrum is that of independent particles, without local fields or spin–orbit coupling. The free electrons' damping isn't calculated, but taken as 0.1 eV. The transitions between bands are smeared by 0.1 eV, and their lifetimes, which would smooth peaks and dips, are left out.", "A reflectance is a flat surface's at normal incidence, and the colour is that of its mirror reflection in daylight. They and ε are means over polarisations. The film is free-standing and has that mean ε, and the sunlight is AM1.5G. The sphere is far smaller than the wavelength, and a value for a range is a mean over photon energy.", "The lowest plasmon is taken as the first energy at which ε₁ rises through zero with an ε₂ under 2, or under 5 if that zero is sharp. The strongest peak of energy loss can lie far higher. Over 8 eV ε₁ often grazes zero, so the plasmon can be many eV wide, and another zero could have counted. Its energy hasn't been tested against measurement."], "values": {"unscreened_plasma_energy_of_free_electrons_eV": 2.84, "least_unscreened_plasma_energy_over_polarisations_eV": 2.6, "polarisation_of_plasmon_and_onset": "in the direction in which the crystal conducts best", "lowest_plasmon_eV": 12.29, "interband_onset_eV": null, "reflectance_percent": {"450 nm": 40, "550 nm": 49, "633 nm": 49, "650 nm": 48}, "permittivity_at_633_nm": {"ε1": 0.57, "ε2": 15}, "interband_ε2": {"0.5 eV": 28, "0.75 eV": 24, "1 eV": 32, "1.25 eV": 26, "1.5 eV": 20, "2 eV": 15, "3 eV": 7.5, "5 eV": 5.4}, "colour_CIELAB": {"L*": 75, "a*": -2, "b*": 9, "C*": 9}, "sunlight_absorbed_by_an_opaque_piece_percent": 49, "daylight_through_a_10_nm_film_percent": 33, "width_of_hyperbolic_range_eV": 0.0, "absorption_of_a_small_sphere_in_water_um2_per_um3": {"400 to 700 nm": 23, "700 to 1350 nm": 6.6}, "mean_interband_ε2_from_800_to_2500_nm": 26}, "structure": {"cell": {"a": 10.726, "b": 6.855, "c": 7.827, "beta": 131.24}, "sites": [["Ba", "4e", 0, 0.1213, 0.25], ["Pd", "8f", 0.1195, 0.4057, 0.7056], ["Si", "8f", 0.1748, 0.3339, 0.0562]], "relaxed_in": "r²SCAN", "starting_structure": "a guess, made by putting other elements into another crystal's structure, and relaxing or resizing it with learned potentials"}, "ground_state": {"method": "r²SCAN", "program": "dft", "energy_above_hull_meV_per_atom": 0, "magnetic_order": "none"}, "notes_on_the_results": {"notes": ["The free electrons' plasma energy is 2.84 eV (3.1 at 22° from c, 2.8 along b and 2.6 at 64° from a). The plasmon is given for light polarised in the direction in which the crystal conducts best. That polarisation's ε₁ first rises through zero at 0.78 eV, but with an ε₂ of 30 that is too damped to count as a plasmon. The lowest zero that is sharp, or has little loss, is the plasmon at 12.29 eV.", "Up to 8 eV, the mean ε₂ of the transitions between bands has a local peak of 32 at 1.0 eV. For light polarised in the direction in which the crystal conducts best, the ε₂ of the transitions between bands is already over 1 at 0.3 eV, the lowest energy that is looked at, so no onset is given. A clear window, in which it stays under 1 just above the plasmon, is looked for only where the plasmon lies under 5 eV.", "At 633 nm, by axis, ε is −0.84 + 15i at 16° from c, −0.72 + 14i along b and 3.3 + 17i at 25° from a.", "The absorption of a small sphere of it in water has no strong, clear peak between 0.5 and 5 eV, but rises to 62 μm² per μm³ by 5 eV. The sphere's plasmon needs ε₁ near −3.5 and a small ε₂.", "From 4.26 eV to 7.94 eV, ε₁ is negative for one polarisation and positive for another, and that is the widest of several such stretches. But to count as hyperbolic it has to be larger in size than ε₂ in both, and no such range is 0.05 eV wide. Within that stretch it comes nearest at 5.96 eV, where ε is −0.46 + 5.0i at 63° from c and 0.52 + 5.3i along b."]}, "run_times": {"this_property": ["r²SCAN single point with independent-particle optics (10 atoms, 294 k-points, 147 bands, k·p interpolation between the k-points): 44 s on 16 vCPUs (AMD EPYC)."]}}